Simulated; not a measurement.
{"formula": "Sr7GeN6", "space_group": "Pbcn", "property": "surface energy and band edges", "of": {"face": "(0 0 1)", "terminations": ["1.5 Sr (out of 2 Sr), with N at 0.27 Å beneath it as cut", "0.5 Sr (out of 2 Sr), with Sr at 1.41 Å, 2 N at 1.70 Å, Sr at 1.99 Å, 2 Sr at 3.42 Å, N at 3.69 Å, N at 4.59 Å, SrGe at 5.16 Å, N at 5.72 Å, N at 6.62 Å, 2 Sr at 6.90 Å, Sr at 8.32 Å, 2 N at 8.62 Å, Sr at 8.91 Å, 2 Sr at 10.34 Å and N at 10.61 Å beneath it as cut"]}, "method": {"name": "r²SCAN on a slab", "program": "dft"}, "notes": ["The cut shares one plane's atoms unevenly between the two sides, and a face that ends in a whole plane can have very different values.", "The cut breaks 19.8 Sr–N (2.48 to 3.06 Å) bonds per nm², for the two new faces together.", "The slab's two sides differ, so its energy and stress are their means, and any pair of numbers is in the order of the terminations.", "The slab is bare and stoichiometric. A learned potential (PET-OMat) chose its cut.", "The remaining notes are on the crystal's structure and ground state.", "The gap in r²SCAN is typically 20 to 30% too narrow, by our tests."], "caution": "Some of these results are doubtful; see the notes after them.", "structure": {"cell": {"a": 11.555, "b": 6.565, "c": 13.832}, "sites": [["Sr", "4c", 0, 0.0624, 0.25], ["Sr", "8d", 0.0383, 0.2367, 0.5211], ["Sr", "8d", 0.205, 0.3914, 0.1228], ["Sr", "8d", 0.2253, 0.3555, 0.8741], ["Ge", "4c", 0, 0.5725, 0.25], ["N", "8d", 0.0448, 0.4043, 0.3559], ["N", "8d", 0.1264, 0.2572, 0.7091], ["N", "8d", 0.1661, 0.0945, 0.9975]], "relaxed_in": "r²SCAN", "starting_structure": "a measured one from the Crystallography Open Database", "slab": {"atoms": 112, "thickness_A": 27.7, "surface_cell": {"a": 6.57, "b": 11.56, "gamma": 90.0}}}, "values": {"mean_surface_energy_J_per_m2": null, "ionisation_energy_eV": null, "electron_affinity_eV": null}, "ground_state": {"method": "r²SCAN", "program": "dft", "energy_above_hull_meV_per_atom": 0, "magnetic_order": "none"}, "notes_on_the_results": {"notes": ["As cut, the slab has an electric field inside, from a polar cut or from charge that passes between its sides, and it wasn't relaxed. Another termination of this face needn't have one. Such a field tilts a slab's levels, and makes its energy depend on its thickness. So its figures are unreliable, and none is given as a value."], "on_the_method": {"known_error": "None applies, since it gives no value."}}, "run_times": {"this_property": ["The learned potential PET-OMat, first guess at the structure, which DFT may not use (56 atoms): 8 s on 4 vCPUs (Intel Xeon).", "The learned potential PET-OMat, screening and relaxations of candidate slabs, 5 runs: from 2.7 min (at most 128 atoms, 1 face) to 11 min (at most 128 atoms, 9 faces) on 16 vCPUs (AMD EPYC), summing to 28 min.", "r²SCAN relaxation in a fixed cell (56 atoms, 6 k-points, cell with vacuum, 6 steps): 82 s on 4 vCPUs (AMD EPYC).", "r²SCAN relaxation in a fixed cell, 10 runs (cell with vacuum): from 48 s (112 atoms, 3 k-points, 7 steps) to 11 min (280 atoms, 4 k-points, 7 steps) on 16 vCPUs, summing to 39 min.", "r²SCAN relaxation in a fixed cell (168 atoms, 2 k-points, cell with vacuum, 11 steps): 11 s on one H100 GPU.", "r²SCAN single point, 4 runs (56 atoms): from 57 s (40 k-points) to 99 s (15 k-points, cell with vacuum) on 4 vCPUs, summing to 5.3 min.", "r²SCAN single point, 19 runs: from 19 s (56 atoms, 6 k-points, cell with vacuum) to 11 min (280 atoms, 6 k-points, cell with vacuum) on 16 vCPUs, summing to 54 min.", "r²SCAN single point, 2 runs: 7 s (168 atoms, 6 k-points, cell with vacuum) and 9 s (56 atoms, 225 k-points) on one H100 GPU.", "r²SCAN single point with band energies, 5 runs (cell with vacuum): from 4.1 min (112 atoms, 15 k-points, bands at 14 k-points) to 14 min (280 atoms, 6 k-points, bands at 10 k-points) on 16 vCPUs (AMD EPYC), summing to 37 min.", "r²SCAN single point with band energies (56 atoms, 8 k-points, bands at 1 k-point): 38 s on 4 vCPUs (AMD EPYC).", "HSE06 single point with band energies (56 atoms, 6 k-points, bands at 1 k-point): 34 s on 32 vCPUs (AMD EPYC).", "HSE06 single point, 4 runs (cell with vacuum): from 2.6 min (56 atoms, 6 k-points) to 13 min (168 atoms, 2 k-points) on 16 vCPUs (AMD EPYC), summing to 23 min.", "Together these used 49 vCPU-hours and 27 s of an H100.", "These runs were for 8 cuts of its faces together."]}}